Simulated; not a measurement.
{"formula": "SiC", "space_group": "R3m", "property": "Seebeck coefficient against doping and temperature", "of": {"carriers": "electrons"}, "method": {"name": "Boltzmann equation at a constant relaxation time, on HSE06's bands with spin–orbit coupling, as our own script fitted them to its levels and r²SCAN's", "program": "Our DFT code and BoltzTraP2 26.3.1", "known_error": "In our only tests with gaps over 1 eV in r²SCAN, on three oxides and TiCoSb, whose gaps reach 2.2 eV, it fell short of all 14 measured coefficients, typically by a third. Our checks add no k-points between the lines that a note describes, so a value can occasionally be off by several times what they show, above all where many bands cross near an edge, as in a supercell."}, "notes": ["Each mass is that of one parabolic band with as many electrons and the same conductivity or Seebeck coefficient.", "While one sign of carrier conducts, the coefficient depends on how the relaxation time changes with energy, and not on its length. The second set of values has scattering in proportion to the density of states, which in doped crystals missed measurements by more, nearly always falling short, and sometimes had the wrong sign.", "Doping only moves the Fermi level in the static crystal's bands, which is crude at 10²¹ per cm³. Phonon drag and polarons are left out, and whether the crystal can be so doped or so heated isn't calculated.", "The remaining notes are on the crystal's structure and ground state.", "The gap in r²SCAN is typically 20 to 30% too narrow, by our tests."], "caution": "Some of these results are doubtful; see the notes after them.", "structure": {"cell": {"a": 3.079, "c": 52.864}, "sites": [["Si", "3a", 0, 0, 0], ["Si", "3a", 0, 0, 0.0953], ["Si", "3a", 0, 0, 0.2381], ["Si", "3a", 0, 0, 0.381], ["Si", "3a", 0, 0, 0.5238], ["Si", "3a", 0, 0, 0.6191], ["Si", "3a", 0, 0, 0.8095], ["C", "3a", 0, 0, 0.0357], ["C", "3a", 0, 0, 0.131], ["C", "3a", 0, 0, 0.2739], ["C", "3a", 0, 0, 0.4168], ["C", "3a", 0, 0, 0.5595], ["C", "3a", 0, 0, 0.6548], ["C", "3a", 0, 0, 0.8453]], "relaxed_in": "r²SCAN", "starting_structure": "a calculated one from the Materials Project"}, "values": {"net_doping_per_cm3": [1e+18, 1e+19, 1e+20, 1e+21], "seebeck_coefficient_microvolt_per_K": {"300 K": [-532, -334, -138, -35], "600 K": [-594, -396, -199, -63], "900 K": [-637, -439, -243, -88]}, "seebeck_coefficient_with_scattering_by_density_of_states_microvolt_per_K": {"300 K": [-525, -328, -136, -6], "600 K": [-584, -386, -188, -24], "900 K": [-615, -416, -217, -48]}, "seebeck_coefficient_by_axis_microvolt_per_K": {"a": {"300 K": [-532, -334, -139, -35], "600 K": [-594, -396, -199, -63], "900 K": [-637, -439, -243, -88]}, "c": {"300 K": [-495, -298, -116, null], "600 K": [-571, -373, null, null], "900 K": [null, null, null, null]}}, "conductivity_over_relaxation_time_1e18_per_ohm_m_s": {"300 K": [0.058, 0.58, 5.7, 52], "600 K": [0.057, 0.56, 5.6, 51], "900 K": [0.055, 0.55, 5.5, 51]}, "conductivity_over_relaxation_time_by_axis_1e18_per_ohm_m_s": {"a": {"300 K": [0.086, 0.86, 8.5, 77], "600 K": [0.084, 0.84, 8.3, 76], "900 K": [0.082, 0.82, 8.1, 76]}, "c": {"300 K": [0.0022, 0.022, 0.18, null], "600 K": [0.0017, 0.017, null, null], "900 K": [null, null, null, null]}}, "fermi_level_above_the_conduction_band_bottom_eV": {"300 K": [-0.1, -0.04, 0.04, 0.33], "600 K": [-0.25, -0.13, 0.01, 0.32], "900 K": [-0.41, -0.23, -0.03, 0.31]}, "conductivity_mass_in_electron_masses": {"300 K": [0.49, 0.49, 0.49, 0.55], "600 K": [0.5, 0.5, 0.5, 0.55], "900 K": [0.51, 0.51, 0.51, 0.55]}, "seebeck_mass_in_electron_masses": {"300 K": [1.3, 1.3, 1.2, 1.2], "600 K": [1.1, 1.1, 1.0, 1.1], "900 K": [1.0, 1.0, 0.99, 1.0]}, "highest_power_factor_over_relaxation_time_1e10_W_per_m_K2_s": {"300 K": 11, "600 K": 23, "900 K": 39}, "doping_at_that_power_factor_per_cm3": {"300 K": 7e+19, "600 K": 2e+20, "900 K": 8e+20}, "seebeck_coefficient_at_that_power_factor_microvolt_per_K": {"300 K": -167, "600 K": -164, "900 K": -96}, "with_a_coefficient_of_at_least_100_microvolt_per_K": {"highest_power_factor_over_relaxation_time_1e10_W_per_m_K2_s": {"900 K": 39}, "doping_at_that_power_factor_per_cm3": {"900 K": 7e+20}, "seebeck_coefficient_at_that_power_factor_microvolt_per_K": {"900 K": -102}}, "gap_of_these_bands_eV": 2.73}, "ground_state": {"method": "r²SCAN", "program": "our DFT code", "energy_above_hull_meV_per_atom": 0, "magnetic_order": "none"}, "notes_on_the_results": {"notes": ["The bands are r²SCAN's, corrected by a fit to HSE06's own levels at 54 k-points. Near the edges the fit misses a point that is left out of it by about 1 meV, on average.", "The bands have a gap of 2.73 eV, against a gap of 2.21 eV in r²SCAN with spin–orbit coupling.", "The sums count the calculated bands' states within 1.2 eV of the band edges, with BoltzTraP2's limit on the Fermi function's argument (fd._FD_XMAX) set to 60. For the second set, our script finds the mean squared velocity at each energy in bins of 0.005 meV, on up to eight randomly shifted k-meshes.", "BoltzTraP2 interpolated the bands from 1,378 k-points that symmetry leaves distinct, and misses further points near the edges by about 1 meV. The crystal's lattice planes lie up to 17.6 Å apart, so each k-point near a band edge was put on a line of 16 across the zone, at right angles to those planes. As a check, the sums were repeated with lines of half as many, and with a Fourier series that is smoother from one line to the next, each time with other random shifts. That changes the given tables of Seebeck coefficients and conductivities by 1% or less, with a coefficient's size taken as at least 86 μV/K and at most 500. The values along an axis are null wherever it conducts under 2% as well as the best, since the fit's errors of a few meV can exceed the bands' own dispersion along it.", "The values without an axis are for grains of all orientations side by side. It can conduct under 5% as well along c as it does at best, so the coefficient there is of little use.", "The highest power factor is sought among the dopings of 10¹⁷ to 10²¹ per cm³ that give the coefficient the carriers' own sign, and leave the Fermi level within 0.5 eV of the gap. At 900 K its coefficient is under 100 μV/K in size, so the carriers' own conduction of heat would leave a poor thermoelectric.", "The remaining notes are on the crystal's structure and ground state.", "Another structure of this formula is level with the crystal within the error of its estimate. The estimate rests on a stored DFT result in VASP's r²SCAN, shifted by a fit to the scale of our DFT code's r²SCAN. Only the shift depends on a structure that a learned potential relaxed."]}, "run_times": {"this_property": ["Our DFT code, r²SCAN+SOC single point with band energies, 10 runs (14 atoms, 64 k-points): from 8 s (bands at 8 k-points) to 38 s (bands at 192 k-points) on 16 vCPUs, summing to 4.1 min.", "Gaussian-process model of a hybrid's correction to the bands, 3 runs: 1 s each on 4 vCPUs (AMD EPYC), summing to 3 s.", "Our DFT code, HSE06+SOC single point with band energies, 2 runs (14 atoms, 49 k-points, light settings): 92 s (bands at 20 k-points) and 2.0 min (bands at 26 k-points) on 16 vCPUs (AMD EPYC).", "BoltzTraP2, band interpolation and Boltzmann transport, 3 runs (14 atoms, 36 bands): from 22 s (706 irreducible k-points) to 95 s (1,378 irreducible k-points) on 4 vCPUs (AMD EPYC), summing to 2.9 min.", "Together these used 2.2 vCPU-hours."]}}